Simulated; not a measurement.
{"formula": "Mg2CoRuSb2", "space_group": "Ibam", "property": "Mössbauer parameters", "of": {"nucleus": "121Sb"}, "method": {"name": "r²SCAN", "program": "dft", "known_error": "In our tests its isomer shifts missed 16 measured ones by 0.5 mm/s on average, and its quadrupole couplings missed 83 measured ones of various elements, three of them Sb's, by 10% in the median."}, "notes": ["The parameters are for atoms at rest. Velocities are for the γ ray of 37.13 keV. The coupling is eQVzz, for the ground level's tabulated quadrupole moment Q of −543 mb (Stone, IAEA, INDC(NDS)-0833, 2021).", "The hyperfine field rests on the calculated magnetic order, leaves out its orbital and dipolar parts, and isn't given as a value. At Sb in Pd₂MnSb it was 15% too large (Phys. Rev. C 13, OSTI 7362589).", "The isomer shift is against InSb, from the density at the nucleus by a straight line that is fitted to the measured shifts of 16 sites. In our tests that line put InSb itself at +0.47 mm/s, and not at zero. How well it ranks similar crystals hasn't been tested.", "Spin–orbit coupling is left out, which can move the gradients at and beside Sb. In our tests it moved some heavy elements' by next to nothing, and Bi's in Bi₂Se₃ by over half.", "The gradients are those of the magnetic state, whose order, uneven filling of the orbitals or slight distortion can give a site a gradient or an asymmetry that the structure's symmetry forbids.", "The remaining notes are on the crystal's structure and ground state.", "r²SCAN puts the magnetic metals Cr, Fe and Co too low in energy beside many of their compounds, so one that has been made can seem unstable, most of all where that element is among its competing phases.", "r²SCAN can give a metal moments that are too large, or that the real one lacks, and can choose the wrong order."], "caution": "The crystal's structure or ground state is in some doubt; see the notes after the results.", "structure": {"cell": {"a": 5.987, "b": 12.379, "c": 6.104}, "sites": [["Mg", "8j", 0.2491, 0.3601, 0], ["Co", "4a", 0, 0, 0.25], ["Ru", "4b", 0.5, 0, 0.25], ["Sb", "8j", 0.2397, 0.1239, 0]], "relaxed_in": "r²SCAN", "starting_structure": "a calculated one from the Alexandria database"}, "values": {"sites": {"Sb": {"isomer_shift_mm_per_s": 1.85, "quadrupole_coupling_mm_per_s": 5.86, "Vzz_1e21_V_per_m2": -13.4, "asymmetry": 0.09, "Vzz_axis": "along b", "contact_hyperfine_field_T": null}}}, "ground_state": {"method": "r²SCAN", "program": "dft", "energy_above_hull_meV_per_atom": 73, "magnetic_order": "antiferromagnetic", "kind_of_order_is_decided_in_this_method": false}, "notes_on_the_results": {"notes": ["At Sb the calculation gives a contact hyperfine field of size 1.3 to 2.8 T.", "By Löwdin's projections, Sb's valence shell holds 1.68 s and 4.07 p electrons, of which the p orbital along the axis of Vzz holds 1.46 electrons, and the two across it 1.30 each on average. These counts move charge from anions to cations, so they compare only between sites with like neighbours, and to about 0.03 electron. In our tests an imbalance of under 0.2 electron followed the gradient poorly. In a few test crystals an s electron was worth about −19 mm/s of shift, and a p electron +1.", "The remaining notes are on the crystal's structure and ground state.", "The magnetic order is undecided, since the lowest states are too close to rank with confidence."]}, "run_times": {"this_property": ["r²SCAN single point with electric field gradients, 2 runs (24 atoms, spin-polarised): 98 s (240 k-points) and 4.9 min (480 k-points) on 16 vCPUs (AMD EPYC).", "r²SCAN single point (24 atoms, 240 k-points, spin-polarised): 2.1 min on 16 vCPUs (AMD EPYC).", "Together these used 2.3 vCPU-hours."]}}